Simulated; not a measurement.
{"formula": "NaMgAs", "space_group": "P4/nmm", "property": "large polarons", "method": {"name": "r²SCAN, by Fröhlich's model and Feynman's solution of it, from the band masses, the Born charges and the vibrations at Γ", "program": "dft", "known_error": "In our tests on six simple semiconductors and halides, the electrons' coupling lay within 20% of the value that follows from measurements in five (listed by Devreese, arXiv:cond-mat/0004497) and was half of it in CuCl (whose measured phonon we took from memory), and holes, edges of d or f bands and compounds of Pb, Bi or Po weren't tested."}, "notes": ["Spin–orbit coupling is left out. Where an edge is made of the levels of As, other than s levels, it can change that carrier's mass severalfold, and the other values change with the mass.", "Masses are in electron masses, at the polar phonons' energy from each band edge, and α is the Fröhlich coupling. The model leaves out short-range forces, which can trap a carrier whatever its α.", "The remaining notes are on the crystal's structure and ground state.", "The gap in r²SCAN is typically 20 to 30% too narrow, by our tests."], "structure": {"origin_choice": 2, "cell": {"a": 4.393, "c": 7.111}, "sites": [["Na", "2c", 0.25, 0.25, 0.3674], ["Mg", "2a", 0.75, 0.25, 0], ["As", "2c", 0.25, 0.25, 0.7843]], "relaxed_in": "r²SCAN", "starting_structure": "a measured one from the Crystallography Open Database"}, "values": {"electron_frohlich_coupling": 0.858, "electron_polaron_binding_meV": 20, "electron_polaron_mass_m_e": 0.19, "hole_frohlich_coupling": 2.01, "hole_polaron_binding_meV": 48, "hole_polaron_mass_m_e": 0.92, "mean_longitudinal_polar_phonon_meV": 23}, "ground_state": {"method": "r²SCAN", "program": "dft", "energy_above_hull_meV_per_atom": 0, "magnetic_order": "none"}, "notes_on_the_results": {"notes": ["ε∞ is 6.67 and ε₀ is 15.9, and 1/ε∞ − 1/ε₀, as a mean over directions, is 0.0855. The longitudinal polar modes that screen most lie between 13 and 35 meV.", "Electrons, at Γ: the conductivity mass is 0.16, and α uses ⟨√m⟩² = 0.16. Summed over the polar modes, α is 0.86, and with a mean phonon of 23 meV the length √(ħ/2mω) is 31.9 Å. The polaron is bound by 19.9 meV, and its mass is 0.19.", "Holes, at Γ: the conductivity mass is 0.59, and α uses ⟨√m⟩² = 0.90, over 2 bands. Summed over the polar modes, α is 2.01, and with a mean phonon of 23 meV the length √(ħ/2mω) is 13.5 Å. The polaron is bound by 47.6 meV, and its mass is 0.92. With the band's anisotropy, the coupling is taken to add to the polaron's mass as α = 2.24 would in a round band. The bands' mixing, which is left out, would make the polaron heavier. By direction and band, the masses run from about 0.13 to 12 or more, so one mass stands for them only roughly."]}, "run_times": {"this_property": ["r²SCAN DFPT Γ-point phonons, permittivity and Born charges with their ground state (6 atoms, 100 k-points, 600-point k-mesh for the density and further k-points of its own for the field's response): 73 s on 4 vCPUs (AMD EPYC).", "r²SCAN single point with band energies (6 atoms, 64 k-points, bands at 49 k-points): 9 s on 4 vCPUs (AMD EPYC).", "Together these used 5.5 vCPU-minutes."]}}